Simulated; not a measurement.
{"formula": "HfFeRuAl", "space_group": "F-43m", "property": "altermagnetism and spin splitting", "method": {"name": "r²SCAN", "program": "dft", "known_error": "Its classing of a given order agreed with a second analysis for all 137 antiferromagnets in our tests, so it is as sure as the calculated order and structure."}, "notes": ["The values leave out spin–orbit coupling.", "The remaining notes are on the crystal's structure and ground state.", "r²SCAN puts the magnetic metals Cr, Fe and Co too low in energy beside many of their compounds, so one that has been made can seem unstable, most of all where that element is among its competing phases.", "r²SCAN can give a metal moments that are too large, or that the real one lacks, and can choose the wrong order."], "caution": "The crystal's structure or ground state is in some doubt; see the notes after the results.", "values": {"is_altermagnet": false, "largest_spin_moment_within_a_sphere_μB": 1.83}, "structure": {"cell": {"a": 6.178}, "sites": [["Hf", "4a", 0, 0, 0], ["Fe", "4c", 0.25, 0.25, 0.25], ["Ru", "4d", 0.75, 0.75, 0.75], ["Al", "4b", 0.5, 0.5, 0.5]], "relaxed_in": "r²SCAN", "starting_structure": "a calculated one from the Open Quantum Materials Database"}, "ground_state": {"method": "r²SCAN", "program": "dft", "energy_above_hull_meV_per_atom": 116, "magnetic_order": "antiferromagnetic"}, "notes_on_the_results": {"notes": ["In the calculated order, spins are opposed in 2/3 of the Fe–Fe pairs at 4.37 Å and in 1/3 at 6.18 Å. The real crystal's pattern can be another.", "It isn't an altermagnet, since a translation takes one spin's atoms to the other's, which makes the two spins' bands the same at every k-point. None of the orders that were searched is one.", "The remaining notes are on the crystal's structure and ground state.", "A non-collinear magnetic order, of which none was calculated, is likely to be lower.", "In its magnetic order, a distortion strains the crystal by up to 2.8%, which is averaged out in the structure that is given."]}}